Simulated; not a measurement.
{"formula": "Ti6NiSb2", "space_group": "P-62m", "property": "plasma frequency and Fermi velocity", "method": {"name": "r²SCAN", "program": "The DFT code and BoltzTraP2 26.3.1", "known_error": "In our tests on 28 metals, its plasma frequencies missed the measured ones by 13% in the median and were mostly too high, most of all in the magnets Fe and FeSn, at 1.7 and 2.6 times the measured."}, "notes": ["BoltzTraP2 interpolated the bands from 795 irreducible k-points. The sums over the Fermi surface are at 300 K, without spin–orbit coupling. The plasma frequency is Drude's, unscreened. All electrons are taken to have one mean free path λ, which isn't calculated. Correlations that make electrons heavier are left out.", "These are the figures of the magnetic order that is given, and can change much with that order."], "caution": "The crystal's structure or ground state is in some doubt; see the notes after the results.", "structure": {"cell": {"a": 7.238, "c": 3.463}, "sites": [["Ti", "3f", 0.3928, 0, 0], ["Ti", "3g", 0.7627, 0, 0.5], ["Ni", "1a", 0, 0, 0], ["Sb", "2d", "1/3", "2/3", 0.5]], "relaxed_in": "r²SCAN", "starting_structure": "a calculated one from the Open Quantum Materials Database"}, "values": {"plasma_frequency_eV": 1.86, "rms_fermi_velocity_1e5_m_per_s": 1.88, "resistivity_times_mean_free_path_1e-16_ohm_m2": 30.2, "lowest_plasma_frequency_eV": 0.96, "highest_plasma_frequency_eV": 2.92, "resistivity_times_mean_free_path_along_best_axis_1e-16_ohm_m2": 12.5, "resistivity_times_mean_free_path_along_worst_axis_1e-16_ohm_m2": 103}, "ground_state": {"method": "r²SCAN", "program": "dft", "energy_above_hull_meV_per_atom": 0, "magnetic_order": "antiferromagnetic"}, "notes_on_the_results": {"notes": ["The plasma frequency is 0.96 eV in the ab plane and 2.92 along c, with a root mean square of 1.86. On their own k-mesh, these sums have 0.66 states per eV and atom at the Fermi level.", "The resistivity times λ is 103 × 10⁻¹⁶ Ω m² in the ab plane and 12.5 along c, with a harmonic mean of 30.2.", "The remaining notes are on the crystal's structure and ground state.", "Only some starts reach its moments, and DFT often gives such a metal moments that the real one lacks, so this one's may not be real.", "In its magnetic order, a distortion strains the crystal by up to 0.2%, which is averaged out in the structure that is given."]}, "run_times": {"this_property": ["r²SCAN single point with band energies, 8 runs (18 atoms, 512 k-points, spin-polarised): from 91 s (bands at 48 k-points) to 3.9 min (bands at 320 k-points) on 16 vCPUs (AMD EPYC), summing to 26 min.", "BoltzTraP2, band interpolation and Boltzmann transport, 4 runs (18 atoms, 22 bands): from 5 s (129 irreducible k-points) to 10 s (795 irreducible k-points) on 4 vCPUs, summing to 27 s.", "Together these used 7.0 vCPU-hours."]}}